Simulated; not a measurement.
{"formula": "Ba3NCl3", "space_group": "C2/m", "property": "orbital make-up of the electronic states", "method": {"name": "r²SCAN+rVV10, with Löwdin's projections of the states", "program": "our DFT code", "known_error": "In our tests on 61 crystals, our DFT code and VASP agreed within 0.05 eV on a centre and 1 point on a share nine times in ten, but another choice of orbitals often changes a share by 10 to 60% of itself, and typically moves a centre by 0.1 eV, or by 0.3 for an early metal's d and 0.7 for a metal's p."}, "notes": ["Our DFT code projects the states on free atoms' orbitals, made orthogonal by Löwdin's method, and our own script averages over energy, so counts and shares are approximate.", "A shell's centre is the mean energy of the middle 80% of its filled states, over all its element's atoms, and its marks are the means around their 10% and 90% points. Its count includes its share of the bonds, so a formally empty shell has one too.", "What a shell has below the lowest energy that is counted, as in the 2s bands of N, O and F, is left out, so its count can be short.", "Energies are from the valence-band top, and states are counted down to −12 eV, or −17 for Ba 5p. A shell may have gaps between its marks, so its centre is a mean and needn't be a level. Weight in a distant band can pull a mark far out, and the centre too.", "The shares of the highest filled and the lowest empty state are means over any states that are degenerate with them. Those within 0.3 eV can differ, since a flatter band nearby can outweigh that state.", "The empty d shell of Ba is projected on for the shares, and not for the counts.", "The d shell of Ba is wide enough to take in part of the neighbours' states, so its weight in the filled states can be too high.", "These states are calculated without spin–orbit coupling, which would split Ba 5p.", "The remaining notes are on the crystal's structure and ground state.", "The gap in r²SCAN+rVV10 is typically 20 to 30% too narrow, by our tests."], "caution": "Some of these results are doubtful; see the notes after them.", "values": {"filled_shells": {"Ba 5p": {"electrons_per_atom": 6.0, "centre_eV": -12.56, "lower_mark_eV": -13.4, "upper_mark_eV": -11.1}, "N 2p": {"electrons_per_atom": 4.7, "centre_eV": -0.23, "lower_mark_eV": -0.6, "upper_mark_eV": -0.1}, "Cl 3p": {"electrons_per_atom": 5.7, "centre_eV": -4.15, "lower_mark_eV": -4.6, "upper_mark_eV": -3.6}}, "shares_within_0.3_eV_of_the_valence_band_top_percent": {"N 2p": 64, "Ba 5d": 25, "Cl 3p": 3, "the rest": 8}, "shares_within_0.3_eV_of_the_conduction_band_bottom_percent": {"Ba 5d": 16, "Cl 3p": 2, "N 2p": 1, "the rest": 81}, "shares_of_the_highest_filled_state_percent": {"N 2p": 63, "Ba 5d": 22, "Cl 3p": 6, "the rest": 10}, "shares_of_the_lowest_empty_state_percent": {"Ba 5d": 13, "N 2p": 1, "the rest": 86}}, "structure": {"cell": {"a": 8.754, "b": 13.369, "c": 7.772, "beta": 100.71}, "sites": [["Ba", "4i", 0.1041, 0, 0.3163], ["Ba", "8j", 0.1962, 0.3539, 0.226], ["N", "4i", 0.1806, 0, 0.6468], ["Cl", "4g", 0, 0.1669, 0], ["Cl", "4h", 0, 0.2512, 0.5], ["Cl", "4i", 0.391, 0, 0.1411]], "relaxed_in": "r²SCAN+rVV10", "starting_structure": "a calculated one from the Alexandria database"}, "ground_state": {"method": "r²SCAN+rVV10", "program": "our DFT code", "energy_above_hull_meV_per_atom": 56, "magnetic_order": "none"}, "notes_on_the_results": {"notes": ["The highest energy at which Ba 5p holds most of the states is −11.71 eV, and the next band begins 2.30 eV above that.", "The rest of the states lies in shells that aren't named, such as most elements' outer s, or in no orbital, as between the atoms. At the conduction-band bottom it is so large that the named shells are a poor description. Most metals' empty p shells aren't projected on, so their neighbours' counts and shares take in part of that weight."]}, "run_times": {"this_property": ["Our DFT code, r²SCAN+rVV10 single point with density of states, 2 runs (14 atoms, 4×4×4 k-mesh, 8×8×8 k-mesh for the density of states): 23 to 61 s each on 16 vCPUs.", "Of these, the runs added for the analysis of the shells (methods run: r²SCAN+rVV10) used 6.1 vCPU-minutes.", "Of these, the runs added for the analysis of the band edges (methods run: r²SCAN+rVV10) used 16 vCPU-minutes.", "A calculation may also rest on runs that weren't added for it."]}}